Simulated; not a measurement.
{"formula": "LaAsO3", "space_group": "P2_1/c", "property": "dielectric response", "method": {"name": "r²SCAN perturbation theory, at 0 K", "program": "dft", "known_error": "In our tests against measurements, in r²SCAN, electronic permittivities of main-group and closed-shell compounds were typically 4% too high (65 crystals), and static ones under 20 were 4% off (85, mostly measured at room temperature)."}, "notes": ["The indices and the reflectance, at normal incidence, hold well below the gap and above the vibrations, and the polarisability is by Clausius and Mossotti's relation. A single permittivity is a mean over directions, and the single index and the reflectance follow from the mean electronic permittivity. The principal indices are listed lowest first, and the birefringence is their spread.", "Tensors have x along a and y in the plane of a and b, and a Born tensor is that of the atom at its site's listed position, with a row for each direction of the field. An element's sites are numbered in the structure's order.", "The listed frequencies are harmonic, at Γ and transverse, with each degenerate set given once. Stability away from Γ wasn't calculated.", "The remaining notes are on the crystal's structure and ground state.", "The gap in r²SCAN is typically 20 to 30% too narrow, by our tests."], "caution": "Some of these results are doubtful; see the notes after them.", "structure": {"cell": {"a": 6.48, "b": 7.035, "c": 8.512, "beta": 128.62}, "sites": [["La", "4e", 0.1473, 0.1443, 0.3708], ["As", "4e", 0.3687, 0.6701, 0.6146], ["O", "4e", 0.086, 0.6762, 0.9774], ["O", "4e", 0.2104, 0.0192, 0.9439], ["O", "4e", 0.3728, 0.6039, 0.816]], "relaxed_in": "r²SCAN", "starting_structure": "a calculated one from the Alexandria database"}, "values": {"static_permittivity": 14.4, "electronic_permittivity": 4.21, "ionic_permittivity": 10.2, "refractive_index": 2.05, "principal_refractive_indices": [2.008, 2.056, 2.094], "birefringence": 0.086, "reflectance_below_the_gap": 0.119, "electronic_polarisability_Å3_per_formula_unit": 9.36, "static_permittivity_tensor": [[13.8, 0, -0.4], [0, 15.0, 0], [-0.4, 0, 14.5]], "electronic_permittivity_tensor": [[4.04, 0, -0.05], [0, 4.23, 0], [-0.05, 0, 4.38]], "born_charges_e": [{"site": "La", "mean": 4.3, "tensor": [[4.0, -0.28, 0.07], [-0.19, 4.61, 0.16], [0.03, 0.41, 4.27]]}, {"site": "As", "mean": 2.62, "tensor": [[2.06, -0.22, -0.37], [-0.25, 2.59, -0.12], [-0.39, -0.08, 3.21]]}, {"site": "O1", "mean": -2.32, "tensor": [[-2.44, -0.28, -0.05], [-0.62, -2.39, -0.56], [-0.2, -0.35, -2.13]]}, {"site": "O2", "mean": -2.29, "tensor": [[-1.26, -0.33, -0.1], [0.08, -3.12, 0.75], [-0.38, 0.74, -2.49]]}, {"site": "O3", "mean": -2.3, "tensor": [[-2.37, -0.56, 0.45], [-0.63, -1.69, 0.28], [0.94, 0.6, -2.85]]}], "infrared_active_frequencies_cm-1": [75, 101, 116, 132, 132, 165, 174, 180, 199, 213, 214, 225, 228, 237, 261, 337, 361, 404, 408, 442, 447, 568, 575, 627, 670, 753, 758], "permittivity_that_each_adds": [0.33, 0.1, 0.3, 1.95, 0.27, 0.95, 1.16, 0.28, 1.07, 0.11, 0.17, 0.17, 0.27, 0.22, 0.45, 0.19, 0.33, 0.4, 0.0, 0.1, 0.12, 0.46, 0.19, 0.49, 0.0, 0.05, 0.08], "other_optical_frequencies_cm-1": [82, 89, 95, 106, 114, 127, 135, 140, 155, 177, 180, 199, 199, 209, 218, 234, 266, 266, 337, 350, 386, 424, 444, 451, 601, 632, 647, 684, 743, 754], "highest_polar_longitudinal_frequency_cm-1": 801}, "ground_state": {"method": "r²SCAN", "program": "dft", "energy_above_hull_meV_per_atom": 0, "magnetic_order": "none"}, "notes_on_the_results": {"notes": ["The k-mesh may be coarse for the vibrations. It wasn't refined further, since a small error in their forces would change the static permittivity by under 4%.", "Of the 10.2 that the ions add to the mean permittivity, 1.95 comes from the vibration at 132 cm⁻¹ (kinetic energy 41% O, 31% La and 28% As), 1.16 from that at 174 cm⁻¹ (40% As, 39% La and 21% O) and 1.07 from that at 199 cm⁻¹ (49% La, 28% O and 22% As). The lowest vibration that adds 0.1 or more is at 75 cm⁻¹ (83% La and 15% O), and adds 0.33. The polar vibrations' mean frequency, weighted by what each adds and taken over inverse squares, is 168 cm⁻¹.", "The lowest optical vibration's kinetic energy is 83% La and 15% O, and the highest one's 90% O.", "The structure's symmetry forbids piezoelectricity."]}, "run_times": {"this_property": ["r²SCAN DFPT Γ-point phonons, permittivity and Born charges with their ground state (20 atoms, 36 k-points, further k-points of its own for the field's response): 33 s on 16 vCPUs (AMD EPYC)."]}}